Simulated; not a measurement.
{"formula": "Sb2S3", "space_group": "C2/m", "property": "doping limits", "method": {"name": "r²SCAN+rVV10 supercells of the charged native defects, at one k-point, corrected for their size, and set against HSE06's band edges", "program": "VASP 6.6.1, with our DFT code for the band edges and the permittivity, and pydefect 0.10.1 for the correction", "known_error": "Where two crystals' limits differed by 0.75 eV or more, the one with the lower value had reached the higher measured carrier density in 26 of 26 p-type pairs, mostly against three oxides, and 36 of 47 n-type ones, and in wide gaps the limits can be too hopeful by 0.7 eV or more."}, "notes": ["The limits are from vacancies of Sb and S; interstitial Sb and S; the antisites S on Sb and Sb on S. Net charges are in brackets, with any spin. With its electrons paired, each is taken at its usual charges. Unpaired electrons are tried where one of those states has a level for them. A listed state needn't be the defect's stable one anywhere in the gap, and at a high charge may include carriers that the host traps beside it. The supercell has 50 atoms, and its images lie 11.2 Å apart. There, at one mean-value k-point, away from Γ, VASP relaxed 26 defect structures with PBEsol, and then, with r²SCAN+rVV10, each defect's best at each charge that it held. A relaxation stops, often at its first step in the second functional, once it is predicted to gain under 4 meV more in the first or 8 meV in the second, and that gain is counted. One that runs out of steps may have up to 50 meV left. The size correction (after Kumagai and Oba) uses a static permittivity of 9 to 70 by axis.", "A limit is the Fermi level at which the first of these native defects costs nothing, and says nothing of whether a dopant dissolves or is shallow.", "The remaining notes are on the crystal's structure and ground state.", "The gap in r²SCAN+rVV10 is typically 20 to 30% too narrow, by our tests."], "caution": "The crystal's structure or ground state is in some doubt; see the notes after the results.", "structure": {"cell": {"a": 13.762, "b": 3.805, "c": 11.176, "beta": 80.95}, "sites": [["Sb", "4i", 0.1284, 0, 0.4894], ["Sb", "4i", 0.2847, 0, 0.8319], ["S", "4i", 0.1342, 0, 1.0729], ["S", "4i", 0.2925, 0, 0.3682], ["S", "4i", 0.4263, 0, 0.6556]], "relaxed_in": "r²SCAN+rVV10", "starting_structure": "a guess, made by putting other elements into a known structure and scaling its cell"}, "values": {"host_band_gap_eV": 1.61, "p_type_limit_above_valence_band_eV": 0.59, "n_type_limit_below_conduction_band_eV": 0.42, "growth_for_these_limits": "the best for each doping"}, "ground_state": {"method": "r²SCAN+rVV10", "program": "our DFT code", "energy_above_hull_meV_per_atom": 50, "magnetic_order": "none"}, "notes_on_the_results": {"notes": ["Aligned by the mean electrostatic potential, HSE06's valence-band top lies 0.23 eV below r²SCAN+rVV10's, and its conduction-band bottom 0.16 eV above r²SCAN+rVV10's, whose gap is 1.21 eV with the supercell's settings. These values leave out spin–orbit coupling, which narrows the ground state's gap by 0.04 eV. The chemical potentials are bounded by the crystal's competing phases, calculated in our DFT code with r²SCAN+rVV10 at 0 K. Any lower form of its own formula is ignored.", "p-type limit: 0.59 eV, counted from the valence-band top into the gap. With the Fermi level there, interstitial Sb (3+) costs nothing. This is in the growth that favours p-type doping most, with chemical potentials, counted from the elements at 0 K, of −0.36 eV for Sb and −0.21 eV for S, in equilibrium with solid SbS₂ (structure by analogy). The limit depends on how stable solid SbS₂ really is, for which only a predicted structure was used.", "In that growth, with the Fermi level at the valence-band top, the formation energies, in the order in which the donors would pin it, are −1.78 eV for interstitial Sb (3+), −0.66 eV for the S vacancy (2+) and 0.90 eV for S on Sb (+). Interstitial Sb (3+) has 3 S at 2.47 to 2.53 Å.", "n-type limit: 0.42 eV, counted from the conduction-band bottom into the gap. With the Fermi level there, the Sb vacancy (3−) costs nothing. This is in the growth that favours n-type doping most, with chemical potentials, counted from the elements at 0 K, of −0.09 eV for Sb and −0.39 eV for S, in equilibrium with solid SbS (structure by analogy). The limit depends on how stable solid SbS really is, for which only a predicted structure was used.", "In that growth, with the Fermi level at the conduction-band bottom, the formation energies, in the order in which the acceptors would pin it, are −1.26 eV for the Sb vacancy (3−), −0.60 eV for interstitial S (2−), 0.08 eV for Sb on S (−), 0.49 eV for the S vacancy (2−) and 0.78 eV for interstitial S (−, spin 1/2). Around the Sb vacancy (3−), its 5 nearest S (at first 2.44 to 2.81 Å away) move by up to 0.3 Å outwards and 0.1 Å inwards.", "Interstitial Sb (5+) and interstitial Sb (4+) are left out, since each doesn't hold that charge here, and takes electrons from the valence band or from distant atoms. The S vacancy (−) is left out, since it doesn't hold that charge here, and gives electrons to the conduction band or to distant atoms. Whether a defect holds a charge was tested only in PBEsol or r²SCAN, so a state that is left out might be held with the Fermi level between r²SCAN's band edge and HSE06's.", "The remaining notes are on the crystal's structure and ground state.", "The crystal's relaxation moved far from the starting structure.", "Started from a learned potential's guess instead, DFT relaxes the crystal into another form, with space group C2/m and 26.08 Å³ per atom, which is 12 meV per atom lower.", "The crystal lies 50 meV per atom above another structure of this formula, one from the Materials Project in space group Pnma."]}, "run_times": {"this_property": ["Our DFT code, r²SCAN single point, 2 runs (10 atoms): 7 s (36 k-points) and 14 s (144 k-points) on 4 vCPUs (AMD EPYC).", "Our DFT code, r²SCAN single point with band energies (10 atoms, 36 k-points, bands at 98 k-points): 6 s on 16 vCPUs (AMD EPYC).", "Our DFT code, r²SCAN single point with band energies, 2 runs (10 atoms, 36 k-points): 9 s (bands at 15 k-points) and 12 s (bands at 31 k-points) on 4 vCPUs (AMD EPYC).", "Our DFT code, HSE06 single point with band energies (10 atoms, 60 k-points, bands at 3 k-points): 2.5 min on 16 vCPUs (AMD EPYC).", "Our DFT code, r²SCAN single point with band energies (10 atoms, 96 k-points, bands at 4 k-points): 12 s on 4 vCPUs (Intel Xeon).", "Our DFT code, r²SCAN DFPT Γ-point phonons, permittivity and Born charges with their ground state (10 atoms, 96 k-points, further k-points of its own for the field's response): 47 s on 16 vCPUs (AMD EPYC).", "Our DFT code, r²SCAN DFPT Γ-point phonons with their ground state (10 atoms, 405 k-points): 82 s on 16 vCPUs (AMD EPYC).", "pydefect, finite-size charge corrections, 34 runs: 2 to 3 s each on 4 vCPUs, summing to 79 s.", "Its runs, timed or not, include those on the perfect crystal, and any on an element, but not those behind its hull of competing phases."]}}